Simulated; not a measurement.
{"formula": "VMn2Ru3", "space_group": "P4/mmm", "property": "plasma frequency and Fermi velocity", "method": {"name": "r²SCAN", "program": "The DFT code and BoltzTraP2 26.3.1", "known_error": "In our tests on 28 metals, its plasma frequencies missed the measured ones by 13% in the median and were mostly too high, most of all in the magnets Fe and FeSn, at 1.7 and 2.6 times the measured."}, "notes": ["BoltzTraP2 interpolated the bands from 816 irreducible k-points. The sums over the Fermi surface are at 300 K, without spin–orbit coupling. The plasma frequency is Drude's, unscreened. All electrons are taken to have one mean free path λ, which isn't calculated. Correlations that make electrons heavier are left out.", "These are the figures of the magnetic order that is given, and can change much with that order.", "The remaining notes are on the crystal's structure and ground state.", "r²SCAN can give a metal moments that are too large, or that the real one lacks, and can choose the wrong order.", "r²SCAN's large moments on Mn made several metals' volumes over 5% too large in our tests."], "structure": {"cell": {"a": 3.006, "c": 8.969}, "sites": [["V", "1a", 0, 0, 0], ["Mn", "2g", 0, 0, 0.3359], ["Ru", "1d", 0.5, 0.5, 0.5], ["Ru", "2h", 0.5, 0.5, 0.159]], "relaxed_in": "r²SCAN", "starting_structure": "a calculated one from the Alexandria database"}, "values": {"plasma_frequency_eV": 3.52, "rms_fermi_velocity_1e5_m_per_s": 4.14, "resistivity_times_mean_free_path_1e-16_ohm_m2": 18.1, "lowest_plasma_frequency_eV": 2.29, "highest_plasma_frequency_eV": 3.99, "resistivity_times_mean_free_path_along_best_axis_1e-16_ohm_m2": 13.7, "resistivity_times_mean_free_path_along_worst_axis_1e-16_ohm_m2": 50.1}, "ground_state": {"method": "r²SCAN", "program": "dft", "energy_above_hull_meV_per_atom": 0, "magnetic_order": "antiferromagnetic"}, "notes_on_the_results": {"notes": ["The plasma frequency is 3.99 eV in the ab plane and 2.29 along c, with a root mean square of 3.52. On their own k-mesh, these sums have 0.37 states per eV and atom at the Fermi level.", "The resistivity times λ is 13.7 × 10⁻¹⁶ Ω m² in the ab plane and 50.1 along c, with a harmonic mean of 18.1."]}, "run_times": {"this_property": ["r²SCAN single point with band energies, 8 runs (12 atoms, 512 k-points, spin-polarised): from 22 s (bands at 155 k-points) to 42 s (bands at 320 k-points) on 16 vCPUs (AMD EPYC), summing to 4.4 min.", "BoltzTraP2, band interpolation and Boltzmann transport, 4 runs (12 atoms, 26 bands): from 5 s (63 irreducible k-points) to 15 s (816 irreducible k-points) on 4 vCPUs (AMD EPYC), summing to 35 s.", "Together these used 73 vCPU-minutes."]}}